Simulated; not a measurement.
{"film": "Co", "face": "Co(0001)", "precursor": "CoCp(CO)2", "co_reactants": ["HCHO"], "abbreviations": {"CpH": "cyclopentadiene, C5H6", "Cp": "cyclopentadienyl, C5H5"}, "about": "A calculated cycle of thermal atomic layer deposition (ALD), in growth on one face of the film itself, so it says nothing of nucleation on another material. Its values are calculated, and use a measurement only where they say so. The precursor and the process may never have been tried, and volatility wasn't calculated. * marks an adsorbed species, (g) a gas and (s) a solid. Formulas show which atoms are joined, and no multiple bonds.", "caveat": "In rev-vdW-DF2's tests of this slab with Cl, CO and an adatom, a finer k-mesh than the energies' moved an energy of adsorption by up to 0.02 eV (1.2%), a wider cell (where the site was the same) by 0.01 eV (0.7%), and more held layers by 0.02 eV (0.9%), where the percentages are of those energies' mean size. r²SCAN+rVV10 makes the clean slab a stronger magnet than rev-vdW-DF2 does (1.80 μB an atom against 1.67), and can stand apart on it: counted from CH₄ and H₂, it puts a C atom 0.67 eV higher, against at most 0.13 on the pure metals without spin.", "series": ["Thermal ALD on Co(0001) with HCHO, in which the metal's precursor changes", "Thermal ALD on Co(0001) from CoCp(CO)2, in which the co-reactant changes", "Thermal ALD from CoCp(CO)2 and HCHO, in which the film or its face changes"], "conditions": "CoCp(CO)2 at 10 Pa for 2 s, then HCHO at 100 Pa for 10 s, each followed by 5 s in vacuum.", "method": {"slab": "The slab was cut from the crystal at rev-vdW-DF2's lattice (a = 2.478, c = 4.003 Å), and is 6.0 Å thick, with its lowest 50% of atoms held. It's a magnet in rev-vdW-DF2, with up to 1.7 μB on an atom, and the learned potentials that proposed its structures take no spin.", "dft": "Plane-wave PAW DFT in our DFT code. Each adsorbed fragment and each step was calculated alone on a slab about 11 to 14 Å wide. Learned potentials proposed poses and paths, and rev-vdW-DF2 gave the structures and the adsorbates' harmonic vibrations. r²SCAN+rVV10, optB88-vdW and RPBE are single points on those. optB88-vdW is close kin to rev-vdW-DF2, so their agreement shows little. RPBE has no dispersion, and can leave a molecule unbound on those structures, which acts as a false barrier to its landing, so its kinetics means little for bulky precursors.", "network": "The steps were listed by rule: the loss of each ligand, the scissions of small fragments, chosen transfers of H and of ligands, and the ways to volatile products. A step outside that list may be faster. A metal complex or silane that any of our cycles doses is taken only in the pose in which it lands, even where a step makes it on the face. Some have a form that is lower by 0.2 to about 2 eV, so such a step can be far too slow. A larger ligand breaks down only by the one or two routes that a rough search with the learned potential PET-MAD found easiest, and takes H in one order. That choice matters: for one Ru precursor, adding other cycles' carbon fragments cut the growth 7 to 600 times, and the precursor's own deposition thousands of times.", "rates": "Harmonic transition-state theory, on the adsorbates' own modes less a saddle's lowest, with those under 50 cm⁻¹ raised to that, and ideal gases with their full entropy. There's no tunnelling, and equivalent paths count once. Diffusion and a molecule's landing in its adsorbed state are assumed to have no barrier. An atom joins or leaves a solid, with no barrier, as a bare adatom. On a flat face a lone one usually lies well above the solid, so the last ligand may leave more easily at a real step or island. A metal atom can also do so with one of the face's O, as at a kink, and in a further run with one halogen. Either can give etching, which may or may not be real. Where DFT's layers of a compound film's own elements, or of Al or Zn, gather into islands, atoms also pass straight between those and the solids, which can speed etching as well as growth, though a step's values are a lone adatom's. Other atoms first have to leave theirs.", "simulation": "Our own mean-field rate equations, with 15 sites a nm² and nothing fitted to measurements, ran from the clean face for up to 100 cycles. Residues can go on building up for thousands, so even a growth that isn't marked as still changing may later fall, or stop. By-products never return, one with a metal, Si or B but no C or H leaves no faster than its vapour pressure in that functional allows (where it isn't also a reactant, and the calculated solids and 100 Pa of O2 can make it up; RPBE's is often many powers of ten above the others', and can give false etching), and the face keeps its structure. In a cycle, residues stay on top and block the face, and a solid that their chemical potentials favour is only noted. The precursor was also run by itself, on the steps that all its cycles on this face share, and once more with its metal's carbides, nitrides, oxides and phosphides free to grow and one atomic layer of the film within reach. Any carbon of its own can also become graphite, with no barrier, in a third such run, and in no other. In those three its own O, and its N except on a nitride, are crowded as its other fragments are. No other solid has a surface of its own, so the model can miss the growth of an oxide that ends a real window. The cycles ended sooner only where they repeated exactly, or were very slow to integrate. Any others are marked as still changing if their deposit varied by over 5% plus 0.005 atoms a nm² in the last 30, unless they swing. A swing's mean can depend on the time steps. Bare foreign adatoms that are under 1e-20 a site name no solid, unless the face also holds islands of them, or bare carbon chains.", "crowding": "A fragment's binding weakens as in DFT's layers of it, or of one with the same two or more atoms other than H, and steeply beyond the densest, which a small cell can make too sharp for a large ligand. Any other, and NH3, is raised by the layer's spreading pressure times its van der Waals footprint, and if it's volatile by at most its binding. Any attraction in DFT's layers is left out, unless single atoms gather into islands. A gas with a calculated vapour pressure counts as volatile above 1e-4 Pa, a sharp switch that can itself start or stop the growth. Only this cycle's own layers lend their curves, so another cycle on this face may crowd the same fragment differently. A molecule that may lie on top of the layer takes almost no room, so one that evaporates slowly can pile up past a layer. A metal complex's saddle is raised as its reactants are, and any other by the mean of its two sides. There are no hydrogen bonds between unlike species, so NH3 and H2O are hindered too much. In 5678 of our rev-vdW-DF2 calculations of a fragment or a saddle in a layer of another, made after this rule was chosen, the mean rise was 0.52 eV, and 0.80 eV by this rule, whose mean error was 0.50 eV (77% of the rises' mean size). 40% of those layers were of O, CO, Cl or F, and 75% on pure metals. A full layer can jam, since a step's products need their whole size in it, which can give a false lack of growth. Growth can be very sensitive to those sizes: making one residue 7% smaller cut one cycle's a hundredfold, and giving fragments that differ only in H their own sizes, in place of one, moved some onsets by over 200 K, in several functionals alike. The model also assumes that H crowds only H, that bare metal atoms crowd only each other, that a co-reactant's own O, N, halogen, Si, B, Al or Zn species crowd only each other (but for O beside a halide or oxide precursor), and that all the rest crowd each other. In DFT's layers those groups do crowd each other. The assumption stands in for a real layer's defects and for reactions on top of it, so the groups' amounts can add up to more than a real face holds. One further run has a single group. Where a layer was calculated in two cells, and its lone fragment binds more strongly in the wider one than in the narrower, that gain is left out, as is any smaller repulsion."}, "checks_against_measurements": ["This model missed our pass mark against published processes (70% of each outcome right, and temperatures within 50 K, better than guessing their median and 75% in order). So did an earlier version, whose cases guided its changes. It ran at its own doses, on flat faces, and is fitted to no case, but wasn't built blind to any. Growth counted, self-limited or not, at any temperature that the paper tried, unless one foreign solid stayed favoured. The figures are rev-vdW-DF2's. Its new cases are too few for a pass. Of 6 processes that grew the metal, it grew it in 3, but all of those are just old cases with one more dose. In 6 that grew an oxide or a nitride, it grew no metal, but nothing else either. For 7 precursors, its temperatures of decomposition were a mean 219 K from the published ones (42% of the absolute temperature; +162 K with its sign), or 120 K (23%; +40 K) if their carbon can become graphite, against 85 K for guessing their median. Many of the published ones are only upper bounds, and one is disputed. On the old cases, which are no test of the changes, it grew the metal in 19 of the 24 that did (RPBE in 4, and rev-vdW-DF2 in 2 if every adsorbate crowds every other), and wrongly in 3 of the 11 that didn't. It was off by 78 K (16%; +58 K) in 18 lowest reported temperatures of growth, against 47 K for guessing, and by 267 K (50%; +255 K) in 8 of decomposition, or 126 K (24%; +37 K) with graphite, against 86 K. Temperatures outside 50 to 650 °C count as those ends, and without graphite 9 of the 15 precursors didn't decompose below 650 °C. Most of the processes that grew the metal burn the ligands of Ru, Rh or Ir, and none confirms the model's growth from a chloride, or of a silicide or an aluminide.", "The model also missed our pass mark on published processes for Co, Cu, Ni, Pt, W and four nitrides, with no silicide or aluminide among them. They were listed beforehand, but the model was then changed after runs on closely related cycles, and a few weren't calculated. In rev-vdW-DF2 it grew the metal in 13 of 15 that did (7 if every adsorbate crowds every other, and 4 in RPBE), though two of those were only a Cu precursor's own decomposition. The count stayed at 13 until more of nitrogen's steps were added, which made it 14, but that came after these results had been seen, so the gain is no test. It grew the metal in just 2 of 12 more that had been set aside as poorer tests. It grew a conducting nitride in 2 of 10 that did, and only from 450 °C. Of 28 that gave an oxide, another nitride or nothing, it wrongly grew the conductor in 11 (4 with that crowding), and nothing in 14. With O₂ or O₃ as the only co-reactant, all 12 processes of Co, Cu, Ni and W really gave oxides, but it gave the metal in 7. It was off by a mean 122 K (23% of the absolute temperature; +89 K with its sign) in 11 lowest reported temperatures of growth, most of all on the nitrides, against 79 K for guessing their median. In 11 temperatures of decomposition, many only bounds and none on Cu or Ni, it was off by 264 K (51%; +264 K), or 135 K (26%; +84 K) with graphite, against 66 K. Those figures count as 650 °C the 2 that didn't grow below that, and the 7 that didn't decompose (1 with graphite).", "Against the tabulated enthalpies of 26 whole reactions of 12 precursors (halides, carbonyls and RuO₄), for each molecule of precursor, the mean absolute error was 1.57 eV (47% of the mean size) in rev-vdW-DF2, 1.59 (47%) in r²SCAN+rVV10, 1.94 (57%) in optB88-vdW and 1.76 (52%) in RPBE. Every one was too far uphill in every method, so the methods' spread doesn't show this error. VASP repeated three of them in all but RPBE, and was a further 0.05 to 0.36 eV uphill (2% to 13% of the error). In rev-vdW-DF2, 93 differences between them of over 0.3 eV (5.1 on average) were 15% off, and 95% had the right sign. So rev-vdW-DF2 missed our pass mark (0.5 eV and 15%). For 3 that burn two precursors' ligands, the mean absolute error was 5.53 eV (8.9% of the mean size) in rev-vdW-DF2, 4.46 (7.1%) in r²SCAN+rVV10, 5.67 (9.1%) in optB88-vdW and 4.88 (7.8%) in RPBE. So rev-vdW-DF2 missed our pass mark (the same).", "Against 15 barriers of small molecules on Ru, Rh, Ir and NiAl, derived from measurements (three are those of functionals that match molecular beams, one of them RPBE), the mean absolute error was 0.41 eV (46% of the mean size) in rev-vdW-DF2, 0.50 (55%) in r²SCAN+rVV10, 0.35 (39%) in optB88-vdW and 0.16 (18%) in RPBE. On average rev-vdW-DF2 put the 7 from the gas 0.56 eV (77%) too low, the 5 splittings on the surface 0.29 eV (31%) too low and the 3 recombinations 0.28 eV (22%) too high. In rev-vdW-DF2, 29 differences between them of over 0.2 eV (0.87 on average) were 58% off, and 86% had the right sign. So rev-vdW-DF2 missed our pass mark (0.2 eV and 25%, with differences under 50% off and 85% right in sign). RPBE met it. Trends between faces are barely tested. No measured case had a halogen, a precursor or a large ligand, or was on Mo or a silicide.", "Against 9 binding energies of H, O and small molecules on Ru, Rh and Ir, derived from measurements, the mean absolute error was 0.33 eV (29% of the mean size) in rev-vdW-DF2, 0.49 (43%) in r²SCAN+rVV10, 0.33 (29%) in optB88-vdW and 0.29 (25%) in RPBE. In rev-vdW-DF2, all of them were too strong. RPBE's error is mostly that of NH₃ and two alkanes, which it binds too weakly or not at all. In rev-vdW-DF2, 7 differences between them of over 0.2 eV (0.61 on average) were 25% off, and 100% had the right sign. So rev-vdW-DF2 missed our pass mark (0.2 eV and 25%, with differences under 50% off and 85% right in sign). Trends between faces are barely tested. No measured case had a halogen, a precursor or a large ligand, or was on Mo or a compound."], "this_network": {"fragments": 70, "steps": {"with a saddle": 93, "with no saddle on their lowest proposed path": 2, "with an estimated top": 4}, "layers": 12}, "how_steps_are_given": "Each functional's list is the reaction energy and the barrier (electronic, in eV), and log10 of the rate constant per second at 200, 300 and 400 °C. All are for the bare face, and count from reactants that lie apart, so crowding changes them. A rate is the constant times each reactant's coverage, and a landing's is for one site at its dose's pressure. The bonds and the prefactor are rev-vdW-DF2's, and the prefactor goes with the electronic barrier at 300 °C. The lists of fastest steps rank only scissions, chosen transfers and desorption, and not additions or most other reverse steps, which may be faster.", "cycle": {"simulation": "rev-vdW-DF2's at 425 °C", "outcome": "self-limited growth, with solid C favoured", "its last cycle's balance for each Co atom, to two figures, without traces but with side reactions, which an endless supply of gas can make huge": "CoCp(CO)2(g) + 12000 HCHO(g) → Co(s) + 7.5 CO2(g) + 6.3 C2H2(g) + 12000 CO(g) + 12000 H2(g) + 0.1 H2O(g)", "route": "One closed route along that cycle's net flows, for one unit of Co. Others run beside it, so its net reaction needn't be the balance.", "net": {"reaction": "CoCp(CO)2(g) + 5/2 HCHO(g) → Co(s) + 5/2 C2H2(g) + 9/2 CO(g) + 5/2 H2(g)", "electronic energy, and free energy at 200, 300 and 400 °C with each gas at 1 bar, in eV": {"rev-vdW-DF2": [8.05, 3.16, 2.29, 1.43], "r²SCAN+rVV10": [8.35, 3.45, 2.59, 1.72], "optB88-vdW": [7.69, 2.8, 1.94, 1.07], "RPBE": [7.2, 2.3, 1.44, 0.57]}, "agreement": "The functionals agree on the sign at 300 °C, where they differ by up to 1.15 eV, or 56% of its mean size.", "by_other_methods": {"about": "Enthalpy at 298 K, partly from measurement. The gases and the solid's free atoms are in each method, in Gaussians, with rev-vdW-DF2's vibrations. The atoms condense by their elements' measured enthalpies of sublimation (CRC Handbook, 2000), and a compound forms from its elements in rev-vdW-DF2. It has no spin–orbit coupling, whose lowering of a heavy atom would put deposition further downhill. No rate or simulation uses it. Against the tabulated enthalpies of 12 reductions of gaseous halides and oxides by H₂, the mean absolute error was 0.46 eV (20% of the mean size) in ωB97M-V, 0.55 (23%) in ωB97M(2) and 0.35 (15%) in CCSD(T). So ωB97M-V missed our pass mark (0.5 eV and 15%). On the 26 reactions by which the slabs' methods were checked, the mean absolute error was 0.72 eV (21% of the mean size) in ωB97M-V, 0.85 (25%) in ωB97M(2) and 0.32 (9.4%) in CCSD(T). On the 3 that burn ligands, the mean absolute error was 1.68 eV (2.7% of the mean size) in ωB97M-V, 1.68 (2.7%) in ωB97M(2) and 0.32 (2.1%) in CCSD(T) (on the 1 that gave a value). No scored case had Rh or Ir. The double hybrid ωB97M(2) can break down on Ni and Co complexes: it gives 4.0 eV for Ni(CO)4 → Ni + 4 CO, over twice CCSD(T)'s 1.9. No scored case had Co.", "enthalpy_at_25_°C_eV": {"ωB97M-V": 4.69, "ωB97M(2)": 7.63}}}, "doses": [{"dose": "CoCp(CO)2", "sum": "CoCp(CO)2(g) + 2 O* → Co(s) + 4 CO(g) + 5/2 H2(g) + 3 C*", "steps": [{"step": "CoCp(CO)2(g) → CoCp(CO)2*", "rev-vdW-DF2": [-2.57, 0.0, 3.8, 3.7, 3.7], "r²SCAN+rVV10": [-2.7, 0.0, 3.8, 3.7, 3.7], "optB88-vdW": [-2.45, 0.0, 3.8, 3.7, 3.7], "RPBE": [-0.46, 0.0, 2.6, 1.9, 1.4]}, {"step": "CoCp(CO)2* → CoCp(CO)* + CO*", "rev-vdW-DF2": [-0.28, 0.16, 11.4, 11.7, 11.9], "r²SCAN+rVV10": [-0.15, 0.21, 10.9, 11.3, 11.5], "optB88-vdW": [-0.33, 0.13, 11.7, 12.0, 12.1], "RPBE": [-0.56, 0.12, 11.9, 12.1, 12.2], "bonds_at_the_saddle": "Co–C 2.24 Å", "log10_prefactor": 13.1}, {"step": "CoCp(CO)* → Co(Cp)* + CO*", "rev-vdW-DF2": [0.2, 0.35, 9.2, 9.9, 10.4], "r²SCAN+rVV10": [0.2, 0.41, 8.5, 9.3, 9.9], "optB88-vdW": [0.16, 0.29, 9.8, 10.4, 10.8], "RPBE": [0.03, 0.27, 10.1, 10.6, 11.0], "bonds_at_the_saddle": "Co–C 2.51 Å", "log10_prefactor": 13.0}, {"step": "Co(Cp)* → Co* + (Cp)*", "rev-vdW-DF2": [0.11, 0.52, 7.3, 8.1, 8.6], "r²SCAN+rVV10": [0.1, 0.55, 7.0, 7.9, 8.5], "optB88-vdW": [0.24, 0.66, 5.8, 6.9, 7.6], "RPBE": [0.72, -0.3, 1.8, 3.3], "bonds_at_the_saddle": "Co–C 2.63 Å", "log10_prefactor": 12.6}, {"step": "(Cp)* → CHCHCHCHCH*", "rev-vdW-DF2": [0.26, 0.79, 4.8, 6.2, 7.1], "r²SCAN+rVV10": [0.16, 0.94, 3.3, 4.9, 6.0], "optB88-vdW": [0.36, 0.86, 4.1, 5.6, 6.6], "RPBE": [0.47, 0.93, 3.3, 4.9, 6.1], "bonds_at_the_saddle": "C–C 2.02 Å", "log10_prefactor": 13.1}, {"step": "CHCHCHCHCH* → CHCHCHCHC* + H*", "rev-vdW-DF2": [-0.18, 0.32, 10.5, 11.0, 11.4], "r²SCAN+rVV10": [0.11, 0.69, 6.6, 7.8, 8.6], "optB88-vdW": [-0.21, 0.32, 10.5, 11.0, 11.4], "RPBE": [-0.18, 0.37, 10.0, 10.6, 11.0], "bonds_at_the_saddle": "C–H 1.63 Å", "log10_prefactor": 13.9}, {"step": "CHCHCHCHC* → CCHCHCHC* + H*", "rev-vdW-DF2": [-0.33, 0.26, 11.5, 11.9, 12.1], "r²SCAN+rVV10": [-0.3, 0.42, 9.8, 10.4, 10.9], "optB88-vdW": [-0.4, 0.25, 11.6, 11.9, 12.2], "RPBE": [-0.6, 0.25, 11.6, 11.9, 12.1], "bonds_at_the_saddle": "C–H 1.60 Å", "log10_prefactor": 14.1}, {"step": "CCHCHCHC* → CCHCCHC* + H*", "rev-vdW-DF2": [0.49, 0.98, 3.8, 5.4, 6.5], "r²SCAN+rVV10": [0.73, 1.3, 0.4, 2.6, 4.1], "optB88-vdW": [0.69, 1.2, 1.5, 3.5, 4.8], "RPBE": [1.01, 1.53, -2.0, 0.6, 2.4], "bonds_at_the_saddle": "C–H 1.63 Å", "log10_prefactor": 14.0}, {"step": "CCHCCHC* → CCHC* + CHC*", "rev-vdW-DF2": [0.32, 1.21, 1.0, 3.2, 4.7], "r²SCAN+rVV10": [0.24, 1.17, 1.5, 3.6, 5.1], "optB88-vdW": [0.35, 1.25, 0.6, 2.9, 4.5], "RPBE": [0.33, 1.27, 0.4, 2.7, 4.3], "bonds_at_the_saddle": "C–C 2.08 Å", "log10_prefactor": 13.8}, {"step": "CCHC* → CHC* + C*", "rev-vdW-DF2": [0.11, 1.08, 2.3, 4.3, 5.6], "r²SCAN+rVV10": [0.18, 1.13, 1.8, 3.8, 5.3], "optB88-vdW": [0.13, 1.1, 2.1, 4.1, 5.5], "RPBE": [0.26, 1.2, 1.0, 3.2, 4.7], "bonds_at_the_saddle": "C–C 2.02 Å", "log10_prefactor": 13.7}, {"step": "CHC* → C2* + H*", "times": "2", "rev-vdW-DF2": [0.48, 1.22, 1.7, 3.8, 5.3], "r²SCAN+rVV10": [0.34, 1.28, 1.1, 3.3, 4.9], "optB88-vdW": [0.49, 1.25, 1.4, 3.5, 5.1], "RPBE": [0.53, 1.31, 0.8, 3.1, 4.7], "bonds_at_the_saddle": "C–H 1.69 Å", "log10_prefactor": 14.6}, {"step": "C2* + O* → CCO*", "times": "2", "rev-vdW-DF2": [-0.07, 1.82, -6.0, -2.6, -0.3], "r²SCAN+rVV10": [0.1, 2.09, -8.9, -5.0, -2.3], "optB88-vdW": [-0.12, 1.86, -6.3, -2.9, -0.5], "RPBE": [-0.59, 1.84, -6.2, -2.8, -0.4], "bonds_at_the_saddle": "C–O 1.77 Å", "log10_prefactor": 13.4}, {"step": "CCO* → CO* + C*", "times": "2", "rev-vdW-DF2": [-0.18, 0.66, 6.0, 7.2, 8.0], "r²SCAN+rVV10": [0.4, 1.04, 1.9, 3.8, 5.1], "optB88-vdW": [-0.12, 0.72, 5.4, 6.6, 7.5], "RPBE": [0.2, 0.88, 3.6, 5.2, 6.3], "bonds_at_the_saddle": "C–C 1.79 Å", "log10_prefactor": 12.9}, {"step": "CO* → CO(g)", "times": "4", "rev-vdW-DF2": [1.79, 1.79, -2.8, 0.4, 2.6], "r²SCAN+rVV10": [1.69, 1.69, -1.8, 1.2, 3.3], "optB88-vdW": [1.71, 1.71, -2.0, 1.0, 3.2], "RPBE": [1.22, 1.22, 3.2, 5.3, 6.8], "log10_prefactor": 16.1}, {"step": "2 H* → H2*, with no saddle by assumption", "times": "5/2", "note": "Many starts of H2* fell apart as they relaxed on the learned potential PET-MAD, so the simulation lets it split and rejoin with no saddle, beside any path that has one. DFT didn't test that.", "reaction_energy_eV": {"rev-vdW-DF2": 0.81, "r²SCAN+rVV10": 0.94, "optB88-vdW": 0.78, "RPBE": 0.78}}, {"step": "H2* → H2(g)", "times": "5/2", "rev-vdW-DF2": [0.29, 0.29, 11.6, 12.0, 12.3], "r²SCAN+rVV10": [0.34, 0.34, 11.0, 11.6, 11.9], "optB88-vdW": [0.22, 0.22, 12.4, 12.7, 12.9], "RPBE": [0.02, 0.02, 13.0, 13.1, 13.1], "log10_prefactor": 14.6}, {"step": "Co* → Co(s)", "reaction_energy_eV": {"rev-vdW-DF2": -1.03, "r²SCAN+rVV10": -0.95, "optB88-vdW": -0.98, "RPBE": -0.94}}]}, {"dose": "HCHO", "sum": "5/2 HCHO(g) + 3 C* → 5/2 C2H2(g) + 1/2 CO(g) + 2 O*", "steps": [{"step": "HCHO(g) → HCHO*", "times": "5/2", "rev-vdW-DF2": [-1.11, 0.0, 5.2, 5.1, 5.1], "r²SCAN+rVV10": [-1.34, 0.0, 5.2, 5.1, 5.1], "optB88-vdW": [-1.03, 0.0, 5.2, 5.1, 5.1], "RPBE": [-0.25, 0.0, 3.3, 3.0, 2.8]}, {"step": "HCHO* → CH2* + O*", "times": "5/2", "rev-vdW-DF2": [-0.72, 0.66, 6.4, 7.5, 8.4], "r²SCAN+rVV10": [-0.55, 0.71, 5.8, 7.1, 8.0], "optB88-vdW": [-0.73, 0.66, 6.4, 7.5, 8.4], "RPBE": [-0.59, 0.75, 5.4, 6.7, 7.7], "bonds_at_the_saddle": "C–O 1.81 Å", "log10_prefactor": 13.3}, {"step": "CH2* → CH* + H*", "times": "5/2", "rev-vdW-DF2": [-0.38, 0.19, 11.6, 11.9, 12.1], "r²SCAN+rVV10": [-0.24, 0.37, 9.7, 10.3, 10.7], "optB88-vdW": [-0.37, 0.22, 11.3, 11.6, 11.8], "RPBE": [-0.31, 0.25, 11.0, 11.4, 11.6], "bonds_at_the_saddle": "C–H 1.58 Å", "log10_prefactor": 13.5}, {"step": "C* + H* → CH*", "times": "5/2", "rev-vdW-DF2": [-0.28, 0.75, 5.6, 7.0, 8.0], "r²SCAN+rVV10": [-0.4, 0.82, 4.9, 6.4, 7.5], "optB88-vdW": [-0.33, 0.76, 5.5, 7.0, 8.0], "RPBE": [-0.44, 0.75, 5.6, 7.0, 8.0], "bonds_at_the_saddle": "C–H 1.66 Å", "log10_prefactor": 13.7}, {"step": "2 CH* → C2H2*", "times": "5/2", "rev-vdW-DF2": [-0.46, 0.75, 5.1, 6.5, 7.5], "r²SCAN+rVV10": [-1.15, 0.46, 8.2, 9.0, 9.7], "optB88-vdW": [-0.42, 0.79, 4.6, 6.1, 7.2], "RPBE": [-0.56, 0.72, 5.3, 6.7, 7.7], "bonds_at_the_saddle": "C–C 1.89 Å", "log10_prefactor": 13.0}, {"step": "C2H2* → C2H2(g)", "times": "5/2", "rev-vdW-DF2": [2.94, 2.94, -14.1, -8.7, -4.9], "r²SCAN+rVV10": [3.12, 3.12, -15.9, -10.2, -6.2], "optB88-vdW": [2.76, 2.76, -12.1, -7.1, -3.5], "RPBE": [2.08, 2.08, -4.8, -1.1, 1.6], "log10_prefactor": 17.2}, {"step": "C* + O* → CO*", "times": "1/2", "rev-vdW-DF2": [-0.54, 1.74, -5.0, -1.8, 0.5], "r²SCAN+rVV10": [-0.79, 1.6, -3.5, -0.6, 1.5], "optB88-vdW": [-0.55, 1.76, -5.2, -1.9, 0.4], "RPBE": [-0.97, 1.66, -4.1, -1.0, 1.1], "bonds_at_the_saddle": "C–O 1.80 Å", "log10_prefactor": 13.5}, {"step": "CO* → CO(g)", "times": "1/2", "values": "as above"}]}]}, "competing_reactions": {"fastest_steps_of_each_reactant_and_ligand": {"CoCp(CO)2*": [{"step": "CoCp(CO)2* → CoCp(CO)* + CO*", "values": "as above"}, {"step": "CoCp(CO)2* → Co(cyclo[CCHCHCHCH])(CO)2* + H*", "rev-vdW-DF2": [-0.09, 0.84, 5.9, 7.3, 8.2], "r²SCAN+rVV10": [-0.01, 0.93, 5.1, 6.5, 7.6], "optB88-vdW": [0.01, 0.95, 4.8, 6.3, 7.4], "RPBE": [0.47, 1.12, 3.0, 4.9, 6.1], "bonds_at_the_saddle": "C–H 1.59 Å", "log10_prefactor": 14.7}, {"step": "CoCp(CO)2* → Co(CO)2* + (Cp)*", "note": "Its top isn't a converged saddle, but is held where a learned potential's was.", "rev-vdW-DF2": [-0.07, 1.1, 3.2, 4.6], "r²SCAN+rVV10": [0.06, 1.29, 0.4, 2.6, 4.2], "optB88-vdW": [-0.01, 1.28, 0.5, 2.7, 4.3], "RPBE": [0.21, 1.73, -4.3, -1.2, 0.9], "log10_prefactor": 13.9}, {"step": "CoCp(CO)2* → CoCp(CO)2(g)", "rev-vdW-DF2": [2.57, 2.57, -8.3, -3.6, -0.3], "r²SCAN+rVV10": [2.7, 2.7, -9.7, -4.7, -1.3], "optB88-vdW": [2.45, 2.45, -7.0, -2.5, 0.6], "RPBE": [0.46, 0.46, 13.0, 13.1, 13.1], "log10_prefactor": 19.0}], "HCHO*": [{"step": "HCHO* → HCO* + H*", "rev-vdW-DF2": [-0.28, 0.19, 12.0, 12.2, 12.3], "r²SCAN+rVV10": [-0.18, 0.27, 11.2, 11.5, 11.8], "optB88-vdW": [-0.26, 0.23, 11.6, 11.9, 12.1], "RPBE": [-0.24, 0.23, 11.6, 11.9, 12.1], "bonds_at_the_saddle": "C–H 1.54 Å", "log10_prefactor": 13.9}, {"step": "HCHO* → HCHO(g)", "rev-vdW-DF2": [1.11, 1.11, 5.7, 7.7, 9.0], "r²SCAN+rVV10": [1.34, 1.34, 3.2, 5.6, 7.3], "optB88-vdW": [1.03, 1.03, 6.6, 8.4, 9.6], "RPBE": [0.25, 0.25, 13.0, 13.1, 13.1], "log10_prefactor": 17.4}, {"step": "HCHO* → CH2* + O*", "values": "as above"}], "(Cp)*": [{"step": "(Cp)* → CHCHCHCHCH*", "values": "as above"}, {"step": "(Cp)* → cyclo[CCHCHCHCH]* + H*", "rev-vdW-DF2": [0.62, 1.12, 3.0, 4.9, 6.2], "r²SCAN+rVV10": [0.69, 1.36, 0.4, 2.7, 4.4], "optB88-vdW": [0.66, 1.16, 2.5, 4.5, 5.8], "RPBE": [0.69, 1.21, 2.0, 4.0, 5.5], "bonds_at_the_saddle": "C–H 1.81 Å", "log10_prefactor": 14.7}], "CO*": [{"step": "CO* → CO(g)", "values": "as above"}, {"step": "CO* → C* + O*", "rev-vdW-DF2": [0.54, 2.28, -11.9, -7.7, -4.8], "r²SCAN+rVV10": [0.79, 2.39, -13.0, -8.7, -5.6], "optB88-vdW": [0.55, 2.31, -12.1, -7.9, -5.0], "RPBE": [0.97, 2.62, -15.5, -10.7, -7.3], "bonds_at_the_saddle": "C–O 1.80 Å", "log10_prefactor": 12.4}]}, "the_precursor_alone": {"about": "One dose and purge of the precursor on the clean face at 400 °C, in rev-vdW-DF2's simulation.", "gases_given_off_less_taken_up_per_nm2": {"CO(g)": 6.7, "H2(g)": 6.7, "CoCp(CO)2(g)": -3.4, "C2H2(g)": 0.14, "CpH(g)": 0.016}, "left_on_each_nm2": {"C*": 4.0, "CCHCC*": 3.1}, "one_of_its_routes": "CoCp(CO)2(g) → Co(s) + CCHCC* + 2 CO(g) + 2 H2(g) + C*", "steps": [{"step": "CoCp(CO)2(g) → CoCp(CO)2*", "values": "as above"}, {"step": "CoCp(CO)2* → CoCp(CO)* + CO*", "values": "as above"}, {"step": "CoCp(CO)* → Co(Cp)* + CO*", "values": "as above"}, {"step": "Co(Cp)* → Co* + (Cp)*", "values": "as above"}, {"step": "(Cp)* → CHCHCHCHCH*", "values": "as above"}, {"step": "CHCHCHCHCH* → CHCHCHCHC* + H*", "values": "as above"}, {"step": "CHCHCHCHC* → CHCHCCHC* + H*", "rev-vdW-DF2": [0.07, 0.57, 8.5, 9.3, 9.9], "r²SCAN+rVV10": [0.12, 0.66, 7.5, 8.5, 9.2], "optB88-vdW": [0.15, 0.66, 7.5, 8.5, 9.2], "RPBE": [0.22, 0.74, 6.7, 7.8, 8.6], "bonds_at_the_saddle": "C–H 1.63 Å", "log10_prefactor": 14.3}, {"step": "CHCHCCHC* → CHCCHC* + CH*", "rev-vdW-DF2": [0.11, 1.13, 1.8, 3.9, 5.3], "r²SCAN+rVV10": [0.35, 1.35, -0.5, 1.9, 3.6], "optB88-vdW": [0.16, 1.21, 1.0, 3.2, 4.7], "RPBE": [0.17, 1.21, 0.9, 3.1, 4.7], "bonds_at_the_saddle": "C–C 1.97 Å", "log10_prefactor": 13.8}, {"step": "CHCCHC* → CCHCC* + H*", "rev-vdW-DF2": [0.37, 1.17, 2.4, 4.4, 5.8], "r²SCAN+rVV10": [0.25, 1.31, 0.9, 3.1, 4.7], "optB88-vdW": [0.38, 1.19, 2.2, 4.2, 5.6], "RPBE": [0.41, 1.26, 1.5, 3.6, 5.1], "bonds_at_the_saddle": "C–H 1.69 Å", "log10_prefactor": 14.7}, {"step": "CO* → CO(g)", "times": "2", "values": "as above"}, {"step": "CH* → C* + H*", "rev-vdW-DF2": [0.28, 1.03, 3.3, 5.1, 6.3], "r²SCAN+rVV10": [0.4, 1.22, 1.3, 3.4, 4.9], "optB88-vdW": [0.33, 1.09, 2.7, 4.5, 5.9], "RPBE": [0.44, 1.2, 1.6, 3.6, 5.1], "bonds_at_the_saddle": "C–H 1.66 Å", "log10_prefactor": 14.2}, {"step": "2 H* → H2*, with no saddle by assumption", "times": "2", "values": "as above"}, {"step": "H2* → H2(g)", "times": "2", "values": "as above"}, {"step": "Co* → Co(s)", "values": "as above"}]}, "by_thermodynamics": {"about": "Each reactant's most favourable overall reaction by itself or with the film, whatever its rate, among the calculated solids and this network's gases, by rev-vdW-DF2's free energy at 300 °C.", "CoCp(CO)2": {"reaction": "CoCp(CO)2(g) → Co(s) + 19/4 C(s) + CO2(g) + 5/4 CH4(g)", "electronic energy, and free energy at 200, 300 and 400 °C with each gas at 1 bar, in eV": {"rev-vdW-DF2": [-3.09, -3.58, -3.67, -3.76], "r²SCAN+rVV10": [-3.39, -3.88, -3.97, -4.06], "optB88-vdW": [-3.12, -3.61, -3.7, -3.79], "RPBE": [-2.35, -2.84, -2.94, -3.02]}, "agreement": "The functionals agree on the sign at 300 °C, where they differ by up to 1.03 eV, or 29% of its mean size."}, "HCHO": {"reaction": "HCHO(g) → 1/2 CO2(g) + 1/2 CH4(g)", "electronic energy, and free energy at 200, 300 and 400 °C with each gas at 1 bar, in eV": {"rev-vdW-DF2": [-1.35, -1.21, -1.19, -1.17], "r²SCAN+rVV10": [-1.45, -1.31, -1.29, -1.28], "optB88-vdW": [-1.33, -1.19, -1.17, -1.15], "RPBE": [-1.36, -1.22, -1.21, -1.19]}, "agreement": "The functionals agree on the sign at 300 °C, where they differ by up to 0.12 eV, or 10% of its mean size."}}, "decomposition_in_the_gas": {"method": "Single points in Gaussian bases in our DFT code, on PBE0-D3(BJ) structures, for the single steps that a search with the learned potential OrbMol-v2 found likeliest. Saddles have transition-state theory's rates, and bonds that break without one a ceiling, from rejoining at every collision. The rates are for 10 Pa of the vapour in 100 Pa of N2, and are forward ones alone, so less is lost where the products rejoin. Surfaces, chains and routes of several steps aren't counted, and can be far faster. Against 5 measured rates of silanes' and aluminium alkyls' eliminations at high pressure, the rates were off by a mean factor of 18.1 in ωB97M-V, 19.8 in PBE0-D3(BJ) and 86.0 in r²SCAN-D4. As free-energy barriers, in ωB97M-V, 8 differences between them of over 0.2 eV (0.68 on average) were 29% off, and 100% had the right sign. So ωB97M-V missed our pass mark (tenfold, with differences under 50% off and 85% right in sign). No transition metal's rate was checked, nor the slowing at low pressure. These rates aren't in the simulation.", "CoCp(CO)2": {"fastest_at_400_°C": "CoCp(CO)2 → CoCp(CO) + CO", "doubts": ["Some of these results are doubtful; see the notes after them."], "log10 of a ceiling on the calculated channels' forward rate per second at 200, 300 and 400 °C": {"ωB97M-V": [4.1, 5.4, 6.0], "PBE0-D3(BJ)": [2.8, 4.5, 5.5], "r²SCAN-D4": [-2.6, 1.0, 3.4], "ωB97M(2)": [-14.5, -8.8, -4.8], "CCSD(T)": [-1.1, 2.2, 4.2]}, "notes_on_the_results": {"doubts": ["The fastest channel, CoCp(CO)2 → CoCp(CO) + CO, needs a change of spin, so its real rate may be lower by many powers of ten.", "ωB97M-V's energy of CoCp(CO)2 → CoCp(CO) + CO is 66 kJ/mol below CCSD(T)'s 187 (both electronic), so the main value is unsure.", "The energy of CoCp(CO)2 → CoCp(CO) + CO by ωB97M(2) lies 108 kJ/mol outside the other functionals' 121 to 201 (all electronic). Either side may be wrong."]}}, "HCHO": {"fastest_at_400_°C": "HCHO → CO + H2", "log10 of the calculated channels' forward rate per second at 200, 300 and 400 °C": {"ωB97M-V": [-27.2, -20.6, -16.0], "PBE0-D3(BJ)": [-26.6, -20.1, -15.5], "r²SCAN-D4": [-25.1, -18.9, -14.5], "ωB97M(2)": [-28.1, -21.3, -16.5], "CCSD(T)": [-27.1, -20.5, -15.9]}}}}, "simulated_growth": {"about": "Simulated every 25 °C. Growth is the metal's atoms a nm² in the last cycle, and counts from 0.15. It's unlimited, as in chemical vapour deposition, if it's over 30 or if a dose of the precursor by itself still deposits over a quarter as much after 200 to 1,900 s of it, on the shared steps, which lack any traps or routes that this cycle's add. That deposit may then still be changing, by tenfold or more. What one reactant deposits otherwise is named at about that share, and etching is a net loss of the metal. Such rates assume an endless supply of gas. Self-limited growth needn't be saturated, since the cycle may clear the residues that stop a reactant by itself. A window is where growth is self-limited, the metal's share of the deposit is within 9 at.% of the film's, the precursor doesn't go on depositing with its residues, and no foreign solid is named. One is named only if it's favoured at the end of every dose (in unlimited growth, of the precursor's), among the elements and the incomplete set of compounds, nearly all binary, that were calculated. The face also has to hold over one atom a nm² of each of its foreign elements, even if only in whole ligands, so a solid may be favoured within a window too. Of several, the one that gains most for each of its atoms is named, though another may be more stable. All four functionals put every checked deposition from a halide, a carbonyl or RuO4 too far uphill, by about half of its enthalpy's mean size, so a lack of growth, or etching, may be false even where they agree.", "doubt": "With no Hubbard U, rev-vdW-DF2 forms CoO from its elements with a static energy of -1.58 eV, 32% less in size than r²SCAN+rVV10's -2.33, so it may miss an oxide. The precursor's carbon has no sink in the model's main runs, so any that stays shuts the face, and limits the growth by assumption. A lack of deposition by the precursor alone, or a window's upper end, is therefore no sign that it's stable. In the other limit, if its carbon can also become graphite with no barrier, which may be too easy, the precursor alone first goes on depositing at 225 °C in rev-vdW-DF2. Only bare C atoms and chains become graphite, so any other fragments can jam the face, and delay that by over 100 K. Near or below the simulated amounts of C*, DFT's layers rebuild the face or react, so their saturation is unsure, and a real face may go on reacting.", "rev-vdW-DF2": {"outcomes": {"50 to 400 °C": "no growth of Co, with solid C favoured", "425 to 525 °C": "self-limited growth, with solid C favoured", "550 to 650 °C": "no growth of Co, with solid C favoured"}, "°C": [100, 150, 200, 250, 300, 350, 400], "Co in a cycle": [0.0085, 0, 0, 0, 0, 0, 0], "Co from the precursor alone, with no sink for its carbon": [0, 0, 0, 0, 0, 0, 0], "Co from the precursor alone, if its residues can form solids, and its carbon graphite, with no barrier": [0, 0, 0.018, 4.1, 6.5, 16, 150], "still_changing_in_the_last_cycle": "75 °C", "C left in broken ligands by its first dose": [9.5, 17, 17, 17, 16, 16, 16], "at_400_°C_where_the_cycles_give_no_growth": {"left_on_each_nm2": {"C*": 4.4, "O*": 4.4, "CCHCC*": 3.0}, "most_limiting_step": "C2* + O* → CCO*, in the dose and purge of HCHO. Its barrier on the bare face is 1.82 eV. Made ten times faster both ways, it raises the growth a few cycles later from 0.00073 to 0.51, the most of 26 tried that pile up no residue. Over the last 20 of 200 more cycles the mean growth is 0.51 with that haste, and 0.00073 without."}}, "r²SCAN+rVV10": {"outcomes": {"50 to 150 °C": "no growth of Co, with solid C favoured", "175 to 200 °C": "self-limited growth, with solid C favoured", "225 to 425 °C": "no growth of Co, with solid C favoured", "450 to 650 °C": "self-limited growth, with solid C favoured"}, "°C": [100, 150, 200, 250, 300, 350, 400], "Co in a cycle": [0, 0, 0.21, 0.036, 0.0075, 0, 0.0089], "Co from the precursor alone, with no sink for its carbon": [0, 0, 0, 0, 0, 0, 0], "Co from the precursor alone, if its residues can form solids, and its carbon graphite, with no barrier": [0, 0, 0, 0.029, 6.4, 10, 55], "earlier_cycles_that_did_grow_where_the_last_doesn't,_if_ten_or_more": {"75 °C": 49, "150 °C": 22}, "C left in broken ligands by its first dose": [11, 18, 18, 18, 17, 17, 17], "at_150_°C_where_the_cycles_give_no_growth": {"left_on_each_nm2": {"O*": 4.6, "CHCCHC*": 3.1, "CCHCC*": 1.0, "H*": 0.86}, "most_limiting_step": "CO* + C* → CCO*, in the dose and purge of HCHO. Its barrier on the bare face is 0.64 eV. Made ten times faster both ways, it raises the growth a few cycles later from 0.0037 to 0.34, the most of 7 tried that pile up no residue. Over the last 20 of 200 more cycles the mean growth is 0.45 with that haste, and 0.018 without."}}, "optB88-vdW": {"outcomes": {"50 to 400 °C": "no growth of Co, with solid C favoured", "425 to 650 °C": "self-limited growth, with solid C favoured"}, "°C": [100, 150, 200, 250, 300, 350, 400], "Co in a cycle": [0, 0, 0, 0.0078, 0, 0, 0.028], "Co from the precursor alone, with no sink for its carbon": [0, 0, 0, 0, 0, 0, 0], "Co from the precursor alone, if its residues can form solids, and its carbon graphite, with no barrier": [0, 0, 0, 0.14, 4.4, 17, 150], "C left in broken ligands by its first dose": [10, 17, 17, 17, 17, 16, 16], "at_400_°C_where_the_cycles_give_no_growth": {"left_on_each_nm2": {"O*": 4.4, "C*": 4.1, "CCHCC*": 3.1}, "most_limiting_step": "C* + O* → CO*, in the dose and purge of HCHO. Its barrier on the bare face is 1.76 eV. Made ten times faster both ways, it raises the growth a few cycles later from 0.028 to 0.68, the most of 26 tried that pile up no residue. Over the last 20 of 200 more cycles the mean growth is 0.68 with that haste, and 0.028 without."}}, "RPBE": {"outcomes": {"50 to 300 °C": "no growth of Co, with solid C favoured", "325 to 425 °C": "self-limited growth, with solid C favoured", "450 to 650 °C": "self-limited growth"}, "°C": [100, 150, 200, 250, 300, 350, 400], "Co in a cycle": [0, 0, 0.014, 0.019, 0.088, 0.28, 0.92], "Co from the precursor alone, with no sink for its carbon": [0, 0.023, 0.014, 0.015, 0, 0, 0], "Co from the precursor alone, if its residues can form solids, and its carbon graphite, with no barrier": [0, 0.023, 0.014, 0.079, 0.82, 3.6, 32], "still_changing_in_the_last_cycle": "125 °C", "C left in broken ligands by its first dose": [0.02, 1.2, 10, 8.2, 7.4, 8.8, 9.8], "at_300_°C_where_the_cycles_give_no_growth": {"left_on_each_nm2": {"CCHCC*": 2.0, "CCHCHCHC*": 0.94, "C*": 0.82, "C2*": 0.17}, "most_limiting_step": "C2H2* → C2H2(g), in the dose and purge of HCHO. Its barrier on the bare face is 2.08 eV. Made ten times faster both ways, it raises the growth a few cycles later from 0.088 to 0.25, the most of 20 tried that pile up no residue. Over the last 20 of 200 more cycles the mean growth is 0.25 with that haste, and 0.088 without."}}, "rev-vdW-DF2, if every adsorbate crowds every other": {"50 to 600 °C": "no growth of Co, with solid C favoured", "625 to 650 °C": "self-limited growth, with solid C favoured"}}, "one_simulated_cycle": {"about": "Cycle 3 of rev-vdW-DF2's simulation at 425 °C, on each nm². Only the largest amounts are given.", "doses": [{"dose": "CoCp(CO)2", "gases_given_off_less_taken_up": {"CO(g)": 2.4, "H2(g)": 0.95, "CoCp(CO)2(g)": -0.38}, "left_after_its_purge": {"C*": 11, "O*": 0.9, "CCHCC*": 0.85, "C2*": 0.098}}, {"dose": "HCHO", "gases_given_off_less_taken_up": {"HCHO(g)": -4700, "H2(g)": 4700, "CO(g)": 4700, "CO2(g)": 2.8, "C2H2(g)": 2.4, "H2O(g)": 0.037}, "left_after_its_purge": {"C*": 11, "O*": 2.6, "CCHCC*": 0.88, "C2*": 0.095}}]}, "simulated_window_up_to_400_°C": {"rev-vdW-DF2": "none", "r²SCAN+rVV10": "none", "optB88-vdW": "none", "RPBE": "none", "agreement": "No functional has one.", "rev-vdW-DF2, if every adsorbate crowds every other": "none", "self-limited growth, without the window's other conditions": {"rev-vdW-DF2": "none", "r²SCAN+rVV10": "175 to 200 °C", "optB88-vdW": "none", "RPBE": "325 to 400 °C"}}}